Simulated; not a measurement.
{"formula": "Sr3Zn2", "space_group": "Immm", "property": "electric field gradients and quadrupole couplings", "method": {"name": "r²SCAN", "program": "dft", "known_error": "In our tests on 74 crystals, 83 quadrupole couplings of various elements lay typically 10% from the measured ones, and within 25% four times in five, though small ones can be far off."}, "notes": ["The gradients are for atoms at rest. Vzz is the tensor's principal value of largest size. A coupling is the size of eQVzz/h, for the isotope's tabulated quadrupole moment Q (Stone, IAEA, INDC(NDS)-0833, 2021). A site's number counts its element's sites in the structure's order."], "caution": "Some of these results are doubtful; see the notes after them.", "structure": {"cell": {"a": 4.565, "b": 7.255, "c": 11.125}, "sites": [["Sr", "2a", 0, 0, 0], ["Sr", "4j", 0.5, 0, 0.3071], ["Zn", "4h", 0, 0.175, 0.5]], "relaxed_in": "r²SCAN", "starting_structure": "a calculated one from the Alexandria database"}, "values": {"sites": {"Sr1": {"Vzz_1e21_V_per_m2": 6.28, "asymmetry": 0.25, "isotope": "87Sr", "quadrupole_coupling_size_MHz": 46.3, "highest_NQR_line_MHz": 7.68}, "Sr2": {"Vzz_1e21_V_per_m2": 1.54, "asymmetry": 0.93, "isotope": "87Sr", "quadrupole_coupling_size_MHz": 11.3, "highest_NQR_line_MHz": 1.75}, "Zn": {"Vzz_1e21_V_per_m2": 2.16, "asymmetry": 0.93, "Vzz_axis": "along a", "isotope": "67Zn", "quadrupole_coupling_size_MHz": 6.38, "highest_NQR_line_MHz": 1.71}}}, "ground_state": {"method": "r²SCAN", "program": "dft", "energy_above_hull_meV_per_atom": 48, "magnetic_order": "none"}, "notes_on_the_results": {"notes": ["At Sr1 and Sr2, a coarser mesh of k-points may change the gradient by up to a quarter, or by 0.04 × 10²¹ V/m² where it is small.", "Where the asymmetry is near 1, Vzz's sign and axis say little.", "The remaining notes are on the crystal's structure and ground state.", "Another structure of this formula, one built by analogy with a form of Sr₃Hg₂, in space group P4/mbm, lies 22 meV per atom below the crystal."]}, "run_times": {"this_property": ["r²SCAN single point with electric field gradients (5 atoms, 2,400 k-points): 14 s on 16 vCPUs (Intel Xeon).", "r²SCAN single point with electric field gradients (5 atoms, 1,080 k-points): 28 s on 4 vCPUs (Intel Xeon).", "Together these used 5.6 vCPU-minutes."]}}